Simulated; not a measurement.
{"formula": "BaCaPt4", "space_group": "F-43m", "property": "relaxed structure and formation energy", "method": {"name": "r²SCAN", "program": "our DFT code", "known_error": "On alloys and other crystals with few anions or none in our tests, it missed measured formation enthalpies by 0.05 eV per atom and volumes by 1.5% on average. Its competing phases and elements may have used any of our builds. Put on one zero, their energies agreed within 0.13 meV per atom in nine of ten, but about one magnetic run in fifty ended in another state."}, "notes": ["A learned potential took the relaxation's first steps, and DFT finished it. No distortion of lower symmetry was looked for, except any that an order of spins or orbitals brings, so the crystal may be unstable against one.", "The values with spin–orbit coupling rest on a further run, with no atom moved. All the others leave it out. In our tests on six compounds, our DFT code and VASP differed by 0.01 eV per atom on average in the coupling's effect on the formation energy.", "The hull is built from a list of measured and predicted phases of these elements, in the same method. Most of those were relaxed by a learned potential and then loosely by DFT, which in a few left the potential's cell as it was.", "In our tests the cohesive energies of 22 transition metals missed by 0.4 eV per atom on average, and a compound carries its elements' errors in proportion.", "The states at the Fermi level are averaged over about 0.1 eV.", "The formation energy is relative to bcc Ba, fcc Ca and fcc Pt.", "Our list of phases has no other structure of this formula, so none was compared."], "structure": {"cell": {"a": 7.832}, "sites": [["Ba", "4a", 0, 0, 0], ["Ca", "4c", 0.25, 0.25, 0.25], ["Pt", "16e", 0.6245, 0.6245, 0.6245]], "relaxed_in": "r²SCAN", "before_relaxation": {"source": "a calculated one from the Alexandria database", "space_group": "F-43m", "cell": {"a": 7.901}, "sites": [["Ba", "4a", 0, 0, 0], ["Ca", "4c", 0.25, 0.25, 0.25], ["Pt", "16e", 0.6245, 0.6245, 0.6245]]}}, "values": {"formation_energy_eV_per_atom": -0.894, "energy_above_hull_meV_per_atom": 50, "cohesive_energy_eV_per_atom": 5.37, "band_gap_eV": 0.0, "states_at_fermi_level_per_eV_per_atom": 0.75, "unenhanced_sommerfeld_coefficient_mJ_per_K2_per_mol_of_atoms": 1.76, "density_g_per_cm3": 13.24, "volume_Å3_per_atom": 20.02, "magnetic_order": "none", "formation_energy_with_spin_orbit_eV_per_atom": -0.858, "band_gap_with_spin_orbit_eV": 0.0, "states_at_fermi_level_with_spin_orbit_per_eV_per_atom": 0.71, "dimensions_of_bonding": 3, "is_polar": false, "nearest_neighbours_Å": {"Pt–Pt": 2.76, "Ba–Pt": 3.25, "Ca–Pt": 3.25}, "neighbours": {"Ba": "12 Pt at 3.25 Å and 4 Ca at 3.39 Å", "Ca": "12 Pt at 3.25 Å and 4 Ba at 3.39 Å", "Pt": "6 Pt (3 at 2.76 and 3 at 2.78 Å), 3 Ca at 3.25 Å and 3 Ba at 3.25 Å [icosahedron]"}, "lowest_mixture_of_other_formulas": [{"formula": "BaPt2", "space_group": "Fd-3m", "share_of_atoms": 0.5, "formation_energy_eV_per_atom": -0.863, "structure_is_from": "the Materials Project"}, {"formula": "CaPt2", "space_group": "Fd-3m", "share_of_atoms": 0.5, "formation_energy_eV_per_atom": -1.024, "structure_is_from": "the Materials Project"}], "energy_above_that_mixture_meV_per_atom": 50}, "notes_on_the_results": {"notes": ["No lower state came from starting with parallel or opposed spins."]}, "run_times": {"relaxation_and_ground_state": ["The learned potential PET-MAD, first guess at the structure, which DFT may not use (6 atoms): 11 s on 4 vCPUs (Intel Xeon).", "Our DFT code, r²SCAN single point, 11 runs: from 4 s (6 atoms, 4×4×4 k-mesh, spin-polarised) to 23 s (12 atoms, 216 k-points, spin-polarised, light settings) on 4 vCPUs (AMD EPYC), summing to 1.8 min.", "Our DFT code, r²SCAN single point, 2 runs (12 atoms, spin-polarised, light settings): 11 s (256 k-points) and 22 s (216 k-points) on 16 vCPUs (Intel Xeon).", "Our DFT code, r²SCAN relaxation (6 atoms, 7×7×7 k-mesh, 4 steps): 7 s on 4 vCPUs (AMD EPYC).", "Our DFT code, r²SCAN single point with band energies (6 atoms, 7×7×7 k-mesh, bands at 72 k-points): 11 s on 4 vCPUs (AMD EPYC).", "Our DFT code, r²SCAN single point with density of states (6 atoms, 6×6×6 k-mesh, 12×12×12 k-mesh for the density of states): 8 s on 4 vCPUs (AMD EPYC).", "Our DFT code, r²SCAN+SOC single point with density of states (6 atoms, 6×6×6 k-mesh, 12×12×12 k-mesh for the density of states): 7 s on 16 vCPUs (AMD EPYC).", "Together these used 20 vCPU-minutes."]}}